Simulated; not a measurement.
{"formula": "Rh2CrGa", "space_group": "Fm-3m", "property": "relaxed structure and formation energy", "method": {"name": "r²SCAN", "program": "dft", "known_error": "On magnetic metals in our tests, it missed measured formation enthalpies by 0.08 eV per atom and volumes by 2% on average. Its competing phases and elements may have used any of our builds. Put on one zero, their energies agreed within 0.13 meV per atom in nine of ten, but about one magnetic run in fifty ended in another state."}, "notes": ["A learned potential took the relaxation's first steps, and DFT finished it. No distortion of lower symmetry was looked for, except any that an order of spins or orbitals brings, so the crystal may be unstable against one.", "The hull is built from a list of measured and predicted phases of these elements, in the same method. Most of those were relaxed by a learned potential and then loosely by DFT, which in a few left the potential's cell as it was.", "In our tests the cohesive energies of 22 transition metals missed by 0.4 eV per atom on average, and a compound carries its elements' errors in proportion.", "The states at the Fermi level are averaged over about 0.1 eV.", "Our list of phases has no other structure of this formula, so none was compared.", "The relaxed crystal is itself among the listed phases, one from the Materials Project.", "r²SCAN puts the magnetic metals Cr, Fe and Co too low in energy beside many of their compounds, so one that has been made can seem unstable, most of all where that element is among its competing phases. In our tests, the formation energies of CoSb, Co₂P, Zr₂Co, HfCo₂, FeGe, FeSi and Cr₃Si lay about 0.1 to 0.2 eV per atom above measured ones, but those of Pt's alloys with Cr or Fe (CrPt₃, FePt, FePt₃ and Fe₃Pt) lay about as far below.", "r²SCAN can give a metal moments that are too large, or that the real one lacks, and can choose the wrong order."], "structure": {"cell": {"a": 6.018}, "sites": [["Rh", "8c", 0.25, 0.25, 0.25], ["Cr", "4a", 0, 0, 0], ["Ga", "4b", 0.5, 0.5, 0.5]], "relaxed_in": "r²SCAN", "before_relaxation": {"source": "a calculated one from the Open Quantum Materials Database", "space_group": "Fm-3m", "cell": {"a": 6.065}, "sites": [["Rh", "8c", 0.25, 0.25, 0.25], ["Cr", "4a", 0, 0, 0], ["Ga", "4b", 0.5, 0.5, 0.5]]}}, "values": {"formation_energy_eV_per_atom": -0.492, "energy_above_hull_meV_per_atom": 0, "cohesive_energy_eV_per_atom": 4.79, "band_gap_eV": 0.0, "states_at_fermi_level_per_eV_per_atom": 0.96, "unenhanced_sommerfeld_coefficient_mJ_per_K2_per_mol_of_atoms": 2.26, "density_g_per_cm3": 9.98, "volume_Å3_per_atom": 13.62, "magnetic_order": "antiferromagnetic", "kind_of_order_is_decided_in_this_method": true, "net_moment_μB_per_formula_unit": 0.0, "dimensions_of_bonding": 3, "is_polar": false, "nearest_neighbours_Å": {"Rh–Cr": 2.61, "Rh–Ga": 2.61}, "neighbours": {"Rh": "4 Cr at 2.61 Å, 4 Ga at 2.61 Å and 6 Rh at 3.01 Å", "Cr": "8 Rh at 2.61 Å and 6 Ga at 3.01 Å", "Ga": "8 Rh at 2.61 Å and 6 Cr at 3.01 Å"}, "lowest_mixture_of_other_formulas": [{"formula": "CrRh3Ga2", "space_group": "P-3m1", "share_of_atoms": 0.75, "formation_energy_eV_per_atom": -0.589, "structure_is_by_analogy": true}, {"formula": "CrRh", "space_group": "P4/mmm", "share_of_atoms": 0.25, "formation_energy_eV_per_atom": -0.15, "structure_is_by_analogy": true}], "energy_above_that_mixture_meV_per_atom": -13}, "notes_on_the_results": {"notes": ["The formation energy is relative to fcc Rh, antiferromagnetic bcc Cr and α-Ga."]}, "run_times": {"relaxation_and_ground_state": ["The learned potential PET-OMat, first guess at the structure, which DFT may not use (4 atoms): 11 s on 4 vCPUs (AMD EPYC).", "r²SCAN single point, 8 runs: from 4 s (4 atoms, 9×9×9 k-mesh, light settings) to 16 s (8 atoms, 864 k-points, spin-polarised) on 4 vCPUs (AMD EPYC), summing to 75 s.", "r²SCAN single point (16 atoms, 256 k-points, spin-polarised, light settings): 11 s on 16 vCPUs (AMD EPYC).", "r²SCAN relaxation (4 atoms, 9×9×9 k-mesh, spin-polarised, 5 steps): 10 s on 4 vCPUs (AMD EPYC).", "r²SCAN relaxation, 2 runs (spin-polarised): 9 s (8 atoms, 392 k-points, 5 steps) and 10 s (4 atoms, 16×16×16 k-mesh, 4 steps) on 16 vCPUs (AMD EPYC).", "r²SCAN single point with band energies (8 atoms, 864 k-points, bands at 213 k-points, spin-polarised): 16 s on 16 vCPUs (AMD EPYC).", "Together these used 19 vCPU-minutes."]}}